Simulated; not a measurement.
{"formula": "Co4InO8", "space_group": "C2/m", "property": "relaxed structure and formation energy", "method": {"name": "r²SCAN+U (U = 2.3 eV on Co)", "program": "dft", "known_error": "On oxides and halides with a U in our tests, it missed measured formation enthalpies by 0.03 eV per atom and volumes by 1% on average. Its competing phases and elements may have used any of our builds. Put on one zero, their energies agreed within 0.13 meV per atom in nine of ten, but about one magnetic run in fifty ended in another state."}, "notes": ["A learned potential took the relaxation's first steps, and DFT finished it. No distortion of lower symmetry was looked for, except any that an order of spins or orbitals brings, so the crystal may be unstable against one.", "The hull is built from a list of measured and predicted phases of these elements, in the same method. Most of those were relaxed by a learned potential and then loosely by DFT, which in a few left the potential's cell as it was.", "The energies of the metals with a U, and of O₂, F₂ and Cl₂, each have a shift that is fitted to measured formation enthalpies.", "A label such as Co1 counts that element's sites, in the structure's order.", "The formation energy is relative to Co's fitted energy, tetragonal In and O₂'s fitted energy.", "Our list of phases has no other structure of this formula, so none was compared.", "Its gap is called direct or indirect in the zone of the magnetic cell, which is twice as large as the crystal's primitive cell and folds its bands.", "In our tests on oxides, the gap in r²SCAN with a U missed measured ones by 0.5 eV on average, and was about as often too wide as too narrow.", "r²SCAN+U can choose the wrong magnetic order, or give one to a crystal that really has none.", "With a U, an order of the d orbitals can distort a crystal far more than it really does."], "caution": "Some of these results are doubtful; see the notes after them.", "structure": {"cell": {"a": 9.66, "b": 5.634, "c": 6.086, "beta": 122.88}, "sites": [["Co", "2a", 0, 0, 0], ["Co", "2b", 0, 0.5, 0], ["Co", "4e", 0.25, 0.25, 0], ["In", "2c", 0, 0, 0.5], ["O", "4i", 0.2258, 0, 0.1833], ["O", "4i", 0.2608, 0, 0.8015], ["O", "8j", 0.0164, 0.2423, 0.8014]], "relaxed_in": "r²SCAN+U (U = 2.3 eV on Co)", "before_relaxation": {"source": "a calculated one from the Alexandria database", "space_group": "R-3m", "cell": {"a": 5.736, "c": 15.643}, "sites": [["Co", "3a", 0, 0, 0], ["Co", "9e", 0.5, 0, 0], ["In", "3b", 0, 0, 0.5], ["O", "6c", 0, 0, 0.2767], ["O", "18h", 0.1575, 0.8425, 0.6004]]}}, "values": {"formation_energy_eV_per_atom": -1.197, "energy_above_hull_meV_per_atom": 115, "band_gap_eV": 1.05, "gap_is_direct": false, "least_direct_gap_eV": 1.12, "density_g_per_cm3": 5.71, "volume_Å3_per_atom": 10.7, "magnetic_order": "antiferromagnetic", "kind_of_order_is_decided_in_this_method": true, "net_moment_μB_per_formula_unit": 0.0, "dimensions_of_bonding": 3, "is_polar": false, "nearest_neighbours_Å": {"Co–O": 1.83, "In–O": 2.17}, "neighbours": {"Co1 and Co3": "6 O at 1.83 to 1.90 Å [CoO₆ octahedron, angles 83 to 97°]", "Co2": "6 O (2 at 1.94 and 4 at 1.95 Å) [CoO₆ octahedron, angles 84 to 96°]", "In": "6 O (2 at 2.17 and 4 at 2.22 Å) [InO₆ octahedron, angles 76 to 104°]", "O1": "3 Co (1 at 1.83 and 2 at 1.89 Å)", "O2 and O3": "3 Co at 1.89 to 1.95 Å and 1 In at 2.17 to 2.22 Å"}, "shortest_distances_of_other_pairs_Å": {"Co–Co": 2.8, "Co–In": 3.02}, "lowest_mixture_of_other_formulas": [{"formula": "Co3O4", "space_group": "Fd-3m", "share_of_atoms": 0.718, "formation_energy_eV_per_atom": -1.309, "structure_is_from": "the Materials Project"}, {"formula": "In2O3", "space_group": "Ia-3", "share_of_atoms": 0.192, "formation_energy_eV_per_atom": -1.94, "structure_is_from": "the Materials Project"}, {"formula": "O2", "share_of_atoms": 0.09}], "energy_above_that_mixture_meV_per_atom": 115}, "notes_on_the_results": {"notes": ["The crystal's relaxation began in space group R-3m with 13 atoms in the primitive cell, and didn't keep that symmetry.", "Through their 6 O, Co1 and Co3 each share edges with 6 Co and 2 In. Through its 6 O, Co2 shares edges with 6 Co, and corners with 6 In. Through its 6 O, In shares edges with 6 Co, and corners with 6 Co.", "Occupations of the d shells' natural orbitals, out of 1 for each spin, with U = 2.3 eV on Co: Co2, 1.00 × 2, 0.99, 0.30 × 2 in both spins; Co1, majority 1.00 × 2, 0.99, 0.54, 0.50 and minority 0.99 × 2, 0.47, 0.38, 0.26; Co3, 0.99 × 2, 0.98, 0.35, 0.33 in both spins.", "The electrons with a U may settle in several states, and this is the lowest that a search found in this cell. The orbitals with a U have less symmetry than the starting structure, and the atoms were free to follow."]}, "run_times": {"relaxation_and_ground_state": ["The learned potential PET-OMat, first guess at the structure, which DFT may not use (13 atoms): 8 s on 4 vCPUs (AMD EPYC).", "r²SCAN+U single point, 11 runs (13 atoms, 4×4×4 k-mesh): from 11 s (light settings) to 49 s (spin-polarised) on 4 vCPUs (AMD EPYC), summing to 5.5 min.", "r²SCAN+U single point, 12 runs (spin-polarised, light settings): from 13 s (26 atoms, 24 k-points) to 25 s (13 atoms, 210 k-points) on 16 vCPUs (AMD EPYC), summing to 3.9 min.", "r²SCAN+U search for the lowest filling of the orbitals, 4 runs (spin-polarised, light settings): from 68 s (26 atoms, 12 k-points) to 21 min (13 atoms, 3×3×3 k-mesh) on 4 vCPUs (AMD EPYC), summing to 39 min.", "r²SCAN+U relaxation, 5 runs (spin-polarised): from 33 s (13 atoms, 5×5×5 k-mesh, 6 steps) to 70 s (26 atoms, 147 k-points, 3 steps) on 16 vCPUs (AMD EPYC), summing to 3.7 min.", "r²SCAN+U single point with band energies, 3 runs (26 atoms, 147 k-points, spin-polarised): from 56 s (bands at 17 k-points) to 81 s (bands at 144 k-points) on 16 vCPUs (AMD EPYC), summing to 3.2 min.", "Together these used 5.8 vCPU-hours."]}}